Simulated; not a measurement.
{"formula": "Ra2NbMoO6", "space_group": "Fm-3m", "property": "orbital make-up of the electronic states", "method": {"name": "r²SCAN+U (U = 2.7 eV on Mo), with Löwdin's projections of the states", "program": "our DFT code", "known_error": "In our tests on eleven compounds of Cr to Ni, VASP's U, which acts on other orbitals than our DFT code's, gave the d states 1 to 9 points more of the valence edge, in one made the lowest empty state another band's, and moved the d states' centre up by up to 0.4 eV and the anion's p down by up to 0.6 in the five where those were compared, while another choice of orbitals often changes a share by 10 to 60% of itself."}, "notes": ["Our DFT code projects the states on free atoms' orbitals, made orthogonal by Löwdin's method, and our own script averages over energy, so counts and shares are approximate.", "A shell's centre is the mean energy of the middle 80% of its filled states, over all its element's atoms, and its marks are the means around their 10% and 90% points. Its count includes its share of the bonds, so a formally empty shell has one too.", "What a shell has below the lowest energy that is counted, as in the 2s bands of N, O and F, is left out, so its count can be short.", "Energies are from the valence-band top, and states are counted down to −12 eV. A shell may have gaps between its marks, so its centre is a mean and needn't be a level. Weight in a distant band can pull a mark far out, and the centre too.", "The U lowers the filled states of the shell that it acts on and raises the empty ones, so these figures depend on its size.", "The shares of the highest filled and the lowest empty state are means over any states that are degenerate with them. Those within 0.3 eV can differ, since a flatter band nearby can outweigh that state.", "The rest of the states lies in shells that aren't named, such as most elements' outer s, or in no orbital, as between the atoms. Most metals' empty p shells aren't projected on, so their neighbours' counts and shares take in part of that weight.", "The empty d shell of Ra is projected on for the shares, and not for the counts.", "The d shell of Ra is wide enough to take in part of the neighbours' states, so its weight in the filled states can be too high.", "The values leave out spin–orbit coupling.", "The remaining notes are on the crystal's structure and ground state.", "Nearly all the compounds of Ra from which the hull is built are copies of like elements' compounds, so a missing competing phase is likelier than usual.", "The gap in r²SCAN+U may be too narrow, but a U on Mo or W can also open a gap in a crystal that is really a metal.", "r²SCAN+U can choose the wrong magnetic order, or give one to a crystal that really has none."], "caution": "The crystal's structure or ground state is in some doubt; see the notes after the results.", "values": {"filled_shells": {"Nb 4d": {"electrons_per_atom": 2.7, "centre_eV": -4.81, "lower_mark_eV": -6.9, "upper_mark_eV": -2.8}, "Mo 4d": {"electrons_per_atom": 4.1, "centre_eV": -3.13, "lower_mark_eV": -5.7, "upper_mark_eV": -0.5}, "O 2p": {"electrons_per_atom": 5.1, "centre_eV": -3.5, "lower_mark_eV": -5.6, "upper_mark_eV": -1.9}}, "shares_within_0.3_eV_of_the_valence_band_top_percent": {"Mo 4d": 49, "O 2p": 47, "Ra 6d": 2, "the rest": 2}, "shares_within_0.3_eV_of_the_conduction_band_bottom_percent": {"Nb 4d": 56, "Mo 4d": 29, "O 2p": 8, "Ra 6d": 5, "the rest": 2}, "shares_of_the_highest_filled_state_percent": {"O 2p": 49, "Mo 4d": 49, "Ra 6d": 1, "the rest": 1}, "shares_of_the_lowest_empty_state_percent": {"Nb 4d": 56, "Mo 4d": 32, "Ra 6d": 5, "O 2p": 5, "the rest": 2}}, "structure": {"cell": {"a": 8.322}, "sites": [["Ra", "8c", 0.25, 0.25, 0.25], ["Nb", "4a", 0, 0, 0], ["Mo", "4b", 0.5, 0.5, 0.5], ["O", "24e", 0.2416, 0, 0]], "relaxed_in": "r²SCAN+U (U = 2.7 eV on Mo)", "starting_structure": "a guess, made by putting other elements into another crystal's structure, with its cell estimated from like compounds, by learned potentials and a fit to DFT's volumes"}, "ground_state": {"method": "r²SCAN+U", "program": "our DFT code", "energy_above_hull_meV_per_atom": 0, "magnetic_order": "antiferromagnetic"}, "notes_on_the_results": {"notes": ["The remaining notes are on the crystal's structure and ground state.", "The lowest calculated mixture of competing phases rests on the fitted energy of Mo, with which that metal's compounds are usually off by 0.1 eV for each of its atoms, and seldom by over 0.3. Alloys and other metal-rich compounds of Mo are left out in r²SCAN+U, and one of them might lower the mixture."]}, "run_times": {"this_property": ["Our DFT code, r²SCAN+U single point with density of states, 2 runs (20 atoms, 75 k-points, 700-point k-mesh for the density of states, spin-polarised): 26 to 77 s each on 16 vCPUs (Intel Xeon).", "Of these, the runs added for the analysis of the shells (methods run: r²SCAN+U) used 21 vCPU-minutes.", "Of these, the runs added for the analysis of the band edges (methods run: r²SCAN+U) used 6.9 vCPU-minutes.", "A calculation may also rest on runs that weren't added for it."]}}